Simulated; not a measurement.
{"formula": "MgMn3Pd6", "space_group": "P-1", "property": "magnetic ground state among collinear orders", "method": {"name": "r²SCAN", "program": "dft", "known_error": "On metals of V to Ni other than oxides and halides in our tests, it told rightly whether a magnet has a net moment or is an antiferromagnet in 82 of 96, made strong magnets' net moments 14% too large on average, and gave moments to 13 of 22 that have no magnetic order. Its competing phases and elements may have used any of our builds. Put on one zero, their energies agreed within 0.13 meV per atom in nine of ten, but about one magnetic run in fifty ended in another state."}, "notes": ["The moments are spins alone, and a site's is that within a sphere whose radius is about 0.4 of its atom's shortest bond.", "A label such as Mn3 counts that element's sites, in the structure's order.", "Plain r²SCAN's moments in the antiferromagnetic metals that we tested were about right where the measured ones are large, but 1 to 2 μB too high where those are about 2 μB or less. Plain r²SCAN also gives moments, small or large, to many metals that have no magnetic order."], "caution": "Some of these results are doubtful; see the notes after them.", "structure": {"cell": {"a": 4.642, "b": 7.378, "c": 9.685, "alpha": 68.6, "beta": 77, "gamma": 81.52}, "sites": [["Mg", "2i", 0.2219, 0.0556, 0.1051], ["Mn", "2i", 0.2442, 0.6422, 0.3043], ["Mn", "2i", 0.2489, 0.4677, 0.893], ["Mn", "2i", 0.2664, 0.2373, 0.5018], ["Pd", "2i", 0.2379, 0.9418, 0.3992], ["Pd", "2i", 0.2425, 0.3541, 0.1994], ["Pd", "2i", 0.2455, 0.5482, 0.5963], ["Pd", "2i", 0.2628, 0.8515, 0.6999], ["Pd", "2i", 0.266, 0.1593, 0.8022], ["Pd", "2i", 0.2675, 0.7486, 0.0069]], "relaxed_in": "r²SCAN", "starting_structure": "a calculated one from the Alexandria database"}, "values": {"magnetic_order": "antiferromagnetic", "kind_of_order_is_decided_in_this_method": true, "net_moment_μB_per_formula_unit": 0.0, "site_moments_μB": {"Mn3": [4.16, -4.16], "Mn2": [4.12, -4.12], "Mn1": [4.12, -4.12], "Pd3": [0.04, -0.04], "Pd4": [0.12, -0.12], "Pd1": [0.04, -0.04]}, "list_of_orders_from_another_structure_or_filling": [{"order": "the ground state's order (spins opposed in all of the Mn1–Mn3 pairs at 2.90 Å, half of the Mn2–Mn2 pairs at 3.26 Å, half of the Mn1–Mn2 pairs at 3.29 Å and none of the Mn1–Mn3 pairs at 5.39 Å)", "energy_meV_per_magnetic_atom": -35}, {"order": "spins opposed in all of the Mn1–Mn3 pairs at 2.90 Å, half of the Mn2–Mn2 pairs at 3.26 Å, half of the Mn1–Mn2 pairs at 3.29 Å and all of the Mn1–Mn3 pairs at 5.39 Å", "energy_meV_per_magnetic_atom": -33}, {"order": "spins opposed in all of the Mn1–Mn3 pairs at 2.90 Å, none of the Mn2–Mn2 pairs at 3.26 Å, none of the Mn1–Mn2 pairs at 3.29 Å and all of the Mn1–Mn3 pairs at 5.39 Å", "energy_meV_per_magnetic_atom": -23}, {"order": "parallel spins", "energy_meV_per_magnetic_atom": 0}]}, "ground_state": {"method": "r²SCAN", "program": "dft", "energy_above_hull_meV_per_atom": 17}, "notes_on_the_results": {"notes": ["By their coarse meshes of k-points, the list's energies can be several meV off.", "The runs in the list of orders had another structure, spin state or filling of the orbitals than the ground state, so their energies don't measure the coupling of its spins.", "The crystal's relaxation began in space group P2_1/m with 20 atoms in the primitive cell, and didn't keep that symmetry.", "Spins are opposed in all of the Mn2–Mn2 pairs at 2.85 Å and in all of the Mn1–Mn2 pairs at 2.90 Å.", "This is the lowest state found from 55 collinear starts. The list's distances and energies, per Mn, are from rougher runs with fewer k-points, on one structure from earlier in the search, far from the final one. With the two compared states relaxed and with the full k-points, this state lies 95 meV per Mn below parallel spins. The list leaves out further states, from −11.5 up.", "This order ends lower than in the list, after a relaxation that strains the crystal by up to 13.4% and shifts atoms by up to 0.13 Å.", "Parallel spins gain 28 meV per Mn by a distortion that changes the crystal's symmetry, to which an opposed order led, and the comparison allows for that."]}}